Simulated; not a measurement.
{"title": "The residual resistivity of amorphous Ti60Si15O25", "composition, at.%": {"Ti": 60.0, "Si": 15.0, "O": 25.0}, "series": ["The residual resistivity of amorphous Ti–Si–O with Ti:Si about 4:1", "The residual resistivity of amorphous Ti–Si–O with about 25 at.% O"], "method": "The Kubo–Greenwood formula, summed by our own script on the levels and velocities of plane-wave PAW DFT in VASP 6.6.1, in r²SCAN, PBEsol and LDA, all on structures that PBEsol relaxed at 520 eV on 2×2×2 k-points. Each method has one self-consistent run on each cell, on 8 other inequivalent k-points, at 400 eV, with a Gaussian smearing of 0.1 eV and the PBE PAW datasets O, Si and Ti_pv. The runs have no spin, and no moments were tried. A periodic cell conducts perfectly by itself, so each one's conductivity, as a mean over directions, was summed with an added scattering rate η of 0.1 to 0.5 eV (a Lorentzian's half width), and fitted to 1/(ρ + aη) + cη. The result is the cells' mean ρ, and the extrapolation is our own. The atoms are at rest, so it leaves out phonons, as well as grain boundaries, surfaces, spin–orbit coupling and localisation beyond the cell.", "structures found by": "Three glasses of 140 atoms in a cube were quenched on the learned potential PET-MAD-XS, which has no spin, with every mass set to 40 u. Each random packing was held at 3200 K for 4 ps, cooled to 960 K at a fixed volume, in 20 ps, and then further at zero pressure. The learned potential PET-MAD relaxed its atoms, and PBEsol then relaxed those and its volume. That is a far faster quench than any real one, and a deposited film may be less dense, differently ordered, partly crystalline or of several phases.", "our tests": "We haven't tested the size of the glass's cell, or the speed of its quench.", "lab check": "This method missed its lab check on glasses. r²SCAN (or PBEsol, for one with moments) was off by a factor of 1.5 on average, where our limit for passing is 1.35, against the measured resistivities of 14 amorphous alloys of transition metals with Si, Al or N. It was too low for 12 of them, and sevenfold too low for the richest in Si. It also put two of Ti with Si in the wrong order, among three pairs that differ only in composition. All were of two elements, only one had N, and none had Cu, Ru, Rh, Ir, B, C, O or two transition metals.", "results": {"r²SCAN": {"the residual resistivity, in µΩ·cm": 254, "the same from each cell alone, µΩ·cm": [260, 248, 253], "the same from η of 0.2 to 0.6 eV, µΩ·cm": 249, "states at the Fermi level, per eV and atom": 0.63}, "PBEsol": {"the residual resistivity, in µΩ·cm": 234, "the same from each cell alone, µΩ·cm": [239, 228, 234], "the same from η of 0.2 to 0.6 eV, µΩ·cm": 231, "states at the Fermi level, per eV and atom": 0.71}, "LDA": {"the residual resistivity, in µΩ·cm": 230, "the same from each cell alone, µΩ·cm": [235, 225, 230], "the same from η of 0.2 to 0.6 eV, µΩ·cm": 227, "states at the Fermi level, per eV and atom": 0.73}}, "the methods' range, as % of their mean": 10, "each element's rough share of the states at the Fermi level within the atoms' spheres, in r²SCAN, %": {"Ti": 96, "Si": 2, "O": 3}, "the relaxed cells, in PBEsol": {"density, g/cm³": 4.6, "shortest and typical distance from an atom of the first element to the nearest of the second, Å": {"Si–Si": [2.33, 3.21], "Si–O": [2.66, 3.1], "Si–Ti": [2.4, 2.5], "O–O": [2.35, 2.6], "O–Ti": [1.87, 1.98], "Ti–Ti": [2.5, 2.72]}}, "the first cell": {"vectors, Å": [[12.324, 0.0, 0.0], [0.0, 12.324, 0.0], [0.0, 0.0, 12.324]], "atoms, Å": [["O", 6.84, 2.32, 12.28], ["O", 8.31, 4.31, 11.27], ["O", 8.55, 12.0, 10.57], ["O", 3.05, 1.84, 10.16], ["O", 0.22, 4.86, 6.72], ["O", 2.33, 10.35, 10.92], ["O", 3.64, 9.97, 4.72], ["O", 3.98, 6.65, 0.19], ["O", 3.6, 3.85, 4.54], ["O", 6.11, 0.1, 11.28], ["O", 2.39, 10.51, 8.14], ["O", 8.22, 1.6, 8.61], ["O", 6.15, 2.12, 6.55], ["O", 10.16, 6.05, 10.6], ["O", 11.66, 2.31, 8.22], ["O", 9.62, 1.76, 11.68], ["O", 9.32, 8.43, 8.14], ["O", 4.95, 7.02, 2.82], ["O", 4.29, 11.87, 1.23], ["O", 6.1, 5.09, 12.28], ["O", 5.74, 2.37, 9.68], ["O", 3.29, 9.22, 1.12], ["O", 12.32, 5.89, 9.05], ["O", 10.91, 3.79, 10.39], ["O", 9.09, 3.85, 1.25], ["O", 0.38, 9.49, 9.35], ["O", 11.68, 0.43, 1.91], ["O", 1.94, 8.38, 6.36], ["O", 10.98, 9.54, 11.65], ["O", 0.72, 10.22, 0.92], ["O", 6.82, 7.05, 9.11], ["O", 1.18, 0.34, 9.06], ["O", 0.76, 3.08, 4.53], ["O", 0.19, 9.21, 3.12], ["O", 4.82, 4.88, 10.19], ["Si", 3.96, 3.34, 0.91], ["Si", 10.01, 3.14, 5.1], ["Si", 9.07, 4.71, 7.91], ["Si", 1.62, 6.45, 3.55], ["Si", 0.99, 7.16, 11.9], ["Si", 9.08, 6.93, 4.74], ["Si", 10.71, 10.84, 6.96], ["Si", 2.7, 2.69, 7.14], ["Si", 0.2, 0.01, 5.8], ["Si", 1.9, 2.99, 2.08], ["Si", 7.94, 11.17, 5.02], ["Si", 3.53, 7.55, 9.1], ["Si", 9.52, 7.2, 1.91], ["Si", 6.73, 4.55, 3.39], ["Si", 0.07, 3.71, 0.73], ["Si", 8.39, 10.8, 1.37], ["Si", 4.68, 0.6, 4.06], ["Si", 5.69, 9.14, 11.12], ["Si", 5.52, 11.18, 7.85], ["Si", 5.7, 6.53, 6.02], ["Si", 9.22, 1.78, 3.38], ["Ti", 2.19, 0.02, 7.41], ["Ti", 10.31, 7.63, 11.64], ["Ti", 11.61, 2.14, 11.15], ["Ti", 9.33, 10.44, 11.41], ["Ti", 5.21, 1.23, 0.46], ["Ti", 10.2, 4.69, 12.11], ["Ti", 8.05, 8.52, 9.85], ["Ti", 4.2, 5.64, 4.07], ["Ti", 9.17, 9.31, 3.66], ["Ti", 0.57, 6.93, 6.17], ["Ti", 8.06, 7.02, 7.38], ["Ti", 8.2, 5.8, 9.99], ["Ti", 2.25, 5.38, 1.16], ["Ti", 5.03, 8.29, 1.28], ["Ti", 3.07, 5.64, 10.84], ["Ti", 5.45, 10.91, 5.31], ["Ti", 3.16, 8.43, 11.55], ["Ti", 10.16, 11.88, 2.74], ["Ti", 10.65, 5.37, 6.03], ["Ti", 7.05, 7.05, 3.07], ["Ti", 6.0, 11.0, 0.51], ["Ti", 5.68, 6.62, 11.0], ["Ti", 0.73, 11.24, 2.62], ["Ti", 3.46, 9.71, 6.74], ["Ti", 7.81, 5.47, 0.81], ["Ti", 7.33, 0.51, 7.1], ["Ti", 2.96, 0.8, 2.2], ["Ti", 9.08, 2.97, 9.97], ["Ti", 11.76, 0.38, 8.29], ["Ti", 3.76, 10.32, 9.55], ["Ti", 6.91, 3.15, 8.13], ["Ti", 10.48, 6.83, 8.79], ["Ti", 12.14, 1.48, 3.65], ["Ti", 10.49, 8.36, 6.33], ["Ti", 10.33, 2.14, 1.17], ["Ti", 5.7, 8.56, 8.03], ["Ti", 11.5, 4.2, 8.48], ["Ti", 0.56, 9.59, 11.34], ["Ti", 6.66, 9.83, 2.98], ["Ti", 2.14, 0.14, 10.68], ["Ti", 3.28, 6.84, 6.59], ["Ti", 6.41, 3.76, 10.87], ["Ti", 0.71, 9.75, 7.36], ["Ti", 1.79, 5.04, 8.15], ["Ti", 4.81, 0.63, 9.79], ["Ti", 9.29, 12.11, 8.79], ["Ti", 7.41, 2.77, 1.78], ["Ti", 1.87, 4.59, 5.4], ["Ti", 8.19, 10.06, 7.37], ["Ti", 1.53, 8.49, 1.74], ["Ti", 2.57, 2.08, 4.73], ["Ti", 6.9, 10.99, 9.94], ["Ti", 3.97, 10.5, 2.73], ["Ti", 5.49, 5.65, 8.45], ["Ti", 0.91, 7.55, 9.42], ["Ti", 7.71, 8.45, 0.49], ["Ti", 11.55, 10.28, 4.53], ["Ti", 11.87, 6.25, 1.4], ["Ti", 4.57, 0.97, 6.65], ["Ti", 7.95, 0.67, 12.11], ["Ti", 7.29, 2.46, 4.92], ["Ti", 7.1, 0.27, 2.98], ["Ti", 2.65, 11.09, 0.43], ["Ti", 2.48, 11.67, 4.78], ["Ti", 7.72, 4.95, 5.73], ["Ti", 5.11, 5.51, 1.51], ["Ti", 4.81, 2.95, 3.19], ["Ti", 4.01, 3.33, 9.22], ["Ti", 0.73, 1.06, 0.72], ["Ti", 0.37, 4.96, 10.82], ["Ti", 9.37, 4.69, 3.11], ["Ti", 0.1, 2.54, 6.33], ["Ti", 2.18, 2.89, 11.66], ["Ti", 4.72, 8.34, 4.27], ["Ti", 11.5, 7.47, 3.77], ["Ti", 12.25, 4.36, 3.26], ["Ti", 10.76, 9.49, 9.16], ["Ti", 9.89, 0.49, 5.53], ["Ti", 1.75, 8.97, 4.46], ["Ti", 4.85, 3.84, 6.23], ["Ti", 11.09, 9.35, 1.5], ["Ti", 7.16, 8.62, 5.39], ["Ti", 1.28, 2.38, 9.12], ["Ti", 9.72, 2.29, 7.45]]}, "run_times": ["melting and quenching, on the learned potential PET-MAD-XS, 3 runs (140 atoms): 1,205 to 1,311 s each on 4 vCPUs (AMD EPYC).", "relaxations with the learned potential PET-MAD, and not DFT, 3 runs (140 atoms): 29 to 52 s each on 4 vCPUs (AMD EPYC).", "PBEsol relaxation, in VASP, 7 runs (140 atoms): 321 to 6,446 s each on 32 vCPUs (AMD EPYC, Intel Xeon).", "r²SCAN single point with optical matrix elements, in VASP, 3 runs (140 atoms): 1,097 to 2,056 s each on 32 vCPUs (AMD EPYC).", "PBEsol single point with optical matrix elements, in VASP, 3 runs (140 atoms): 1,029 to 1,203 s each on 32 vCPUs (AMD EPYC, Intel Xeon).", "LDA single point with optical matrix elements, in VASP, 3 runs (140 atoms): 883 to 1,231 s each on 32 vCPUs (AMD EPYC, Intel Xeon)."]}